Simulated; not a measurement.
{"formula": "CaVF4", "space_group": "C2/c", "property": "band gap", "method": {"name": "HSE06, without phonons or spin–orbit coupling", "program": "dft", "known_error": "In our tests on 44 magnetic insulators of 3d metals, HSE06 missed the measured gap, mostly an edge of absorption, by 0.7 eV on average, and was usually too wide."}, "notes": ["The least direct gap is taken within one spin.", "Excitations within a partly filled d shell can absorb light far below this gap.", "Coordinates of k are in the reciprocal axes of the conventional cell.", "The remaining notes are on the crystal's structure and ground state.", "r²SCAN+U can choose the wrong magnetic order, or give one to a crystal that really has none."], "caution": "The crystal's structure or ground state is in some doubt; see the notes after the results.", "structure": {"cell": {"a": 11.661, "b": 5.317, "c": 5.365, "beta": 113.18}, "sites": [["Ca", "4e", 0, 0.2459, 0.25], ["V", "4c", 0.25, 0.25, 0], ["F", "8f", 0.1093, 0.4477, 0.0289], ["F", "8f", 0.1443, 0.0331, 0.6425]], "relaxed_in": "r²SCAN+U (U = 1 eV on V)", "starting_structure": "a calculated one from the Alexandria database"}, "values": {"band_gap_eV": 3.58, "gap_type": "indirect, but nearly direct", "valence_top_at": "zone-boundary point k = (1, 0, 0)", "conduction_bottom_at": "Γ", "least_direct_gap_eV": 3.6, "least_direct_gap_at": "Γ", "sizes_of_the_largest_moments_within_atomic_spheres_μB": {"V": 2.22}}, "ground_state": {"method": "r²SCAN+U", "program": "dft", "energy_above_hull_meV_per_atom": 70, "band_gap_eV": 2.48, "magnetic_order": "ferromagnetic", "kind_of_order_is_decided_in_this_method": false}, "notes_on_the_results": {"notes": ["Both edges belong to the majority spin.", "The remaining notes are on the crystal's structure and ground state.", "The magnetic order is undecided, since the lowest states are too close to rank with confidence.", "The gap depends on the order: in r²SCAN+U and on the same k-points, another state, with opposed spins and no net moment, has a gap that is 0.17 eV wider."]}, "run_times": {"this_property": ["HSE06 single point with band energies (12 atoms, 48 k-points, bands at 3 k-points, spin-polarised): 25 s on 16 vCPUs (AMD EPYC)."]}}